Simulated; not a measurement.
{"series": "SiH2(CH3)2*, on the clean faces of conductors", "what_changes": "the face", "about": "These values are gathered from the members' own records, and the series may have further members that aren't given here. A pair of members is compared in the methods that have both. The methods disagree on it if two put it in opposite orders, each by more than any stated margin, and it's otherwise too close to tell if one is within that margin. Signs are counted likewise. A percentage is null where the mean size is within the margin. Agreement between methods doesn't show that they're right.", "quantities": [{"quantity": "the energy of SiH2(CH3)2(g) → SiH2(CH3)2*, in eV", "methods_and_checks": ["Plane-wave PAW DFT. rev-vdW-DF2 made the structures and vibrations, from starts that learned potentials proposed, and r²SCAN+rVV10, optB88-vdW and RPBE are single points on those structures. optB88-vdW is close kin to rev-vdW-DF2, so their agreement shows little, and RPBE has no dispersion, so it binds large fragments too weakly. A star marks what is adsorbed. Each fragment is alone in its cell on a clean face, where a film that grows is crowded and rough. Energies are electronic, with no zero-point energy unless they say so. Against 9 binding energies of H, O and small molecules on Ru, Rh and Ir, derived from measurements, the mean absolute error was 0.33 eV (29% of the mean size) in rev-vdW-DF2, 0.49 (43%) in r²SCAN+rVV10, 0.33 (29%) in optB88-vdW and 0.29 (25%) in RPBE. In rev-vdW-DF2, all of them were too strong. RPBE's error is mostly that of NH₃ and two alkanes, which it binds too weakly or not at all. In rev-vdW-DF2, 7 differences between them of over 0.2 eV (0.61 on average) were 25% off, and 100% had the right sign. So rev-vdW-DF2 missed our pass mark (0.2 eV and 25%, with differences under 50% off and 85% right in sign). Trends between faces are barely tested. No measured case had a halogen, a precursor or a large ligand, or was on Mo or a compound."], "members": [{"member": "Co(0001)", "note": "In DFT 2 of its 5 starts didn't stay whole, and the lowest of those became Si(CH3)2* + 2 H*, so this minimum may be a high and short-lived one, whose energy is no guide to how strongly the face binds it.", "rev-vdW-DF2": -0.3, "r²SCAN+rVV10": -0.36, "optB88-vdW": -0.39, "RPBE": 0.2}, {"member": "Cu(111)", "rev-vdW-DF2": -0.48, "r²SCAN+rVV10": -0.83, "optB88-vdW": -0.42, "RPBE": 0.42}, {"member": "Mo(110)", "note": "In DFT 2 of its 5 starts didn't stay whole, and the lowest of those became SiH(CH3)2* + H*, so this minimum may be a high and short-lived one, whose energy is no guide to how strongly the face binds it.", "rev-vdW-DF2": -2.12, "r²SCAN+rVV10": -2.41, "optB88-vdW": -1.98, "RPBE": -1.16}, {"member": "Ni(111)", "note": "In DFT 2 of its 5 starts didn't stay whole, and the lowest of those became Si(CH3)2* + 2 H*, so this minimum may be a high and short-lived one, whose energy is no guide to how strongly the face binds it.", "rev-vdW-DF2": -0.31, "r²SCAN+rVV10": -0.38, "optB88-vdW": -0.41, "RPBE": 0.21}, {"member": "W(110)", "rev-vdW-DF2": -2.31, "r²SCAN+rVV10": -2.74, "optB88-vdW": -2.14, "RPBE": -1.39}], "agreement": {"margin": 0.05, "all methods but RPBE": {"on_each_member's_sign": {"agree": 5, "disagree": 0}, "on_each_pair's_order": {"agree": 7, "disagree": 0, "too_close_to_tell": 3}}, "all methods": {"on_each_member's_sign": {"agree": 2, "disagree": 3}, "on_each_pair's_order": {"agree": 7, "disagree": 2, "too_close_to_tell": 1}}, "r²SCAN+rVV10 against rev-vdW-DF2": {"on_each_member's_sign": {"agree": 5, "disagree": 0}, "on_each_pair's_order": {"agree": 9, "disagree": 0, "too_close_to_tell": 1}, "mean_difference": -0.24, "mean_absolute_difference_as_percent_of_the_mean_size": 21.7, "mean_absolute_difference_in_changes_between_members_as_percent_of_their_mean_size": 17.5}, "optB88-vdW against rev-vdW-DF2": {"on_each_member's_sign": {"agree": 5, "disagree": 0}, "on_each_pair's_order": {"agree": 7, "disagree": 0, "too_close_to_tell": 3}, "mean_difference": 0.036, "mean_absolute_difference_as_percent_of_the_mean_size": 10.1, "mean_absolute_difference_in_changes_between_members_as_percent_of_their_mean_size": 13.2}, "RPBE against rev-vdW-DF2": {"on_each_member's_sign": {"agree": 2, "disagree": 3}, "on_each_pair's_order": {"agree": 7, "disagree": 2, "too_close_to_tell": 1}, "mean_difference": 0.76, "mean_absolute_difference_as_percent_of_the_mean_size": 68.8, "mean_absolute_difference_in_changes_between_members_as_percent_of_their_mean_size": 22.6}}}]}